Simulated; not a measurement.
{"formula": "C6Te2F12", "space_group": "P2_1/c", "property": "electric field gradients and quadrupole couplings", "method": {"name": "r²SCAN+rVV10", "program": "dft", "known_error": "In our tests on 74 crystals, 83 quadrupole couplings of various elements lay typically 10% from the measured ones, and within 25% four times in five, though small ones can be far off."}, "notes": ["The gradients are for atoms at rest. Vzz is the tensor's principal value of largest size. A site's number counts its element's sites in the structure's order.", "Spin–orbit coupling is left out, which can move the gradients at and beside Te. In our tests it moved some heavy elements' by next to nothing, and Bi's in Bi₂Se₃ by over half.", "The remaining notes are on the crystal's structure and ground state.", "In a crystal of molecules, the gap in r²SCAN+rVV10 was typically 35 to 45% narrower than by G₀W₀ in our tests."], "values": {"sites": {"C1": {"Vzz_1e21_V_per_m2": -0.31, "asymmetry": 0.2, "Vzz_axis": "at 34° to its shortest bond (to C)"}, "C2": {"Vzz_1e21_V_per_m2": -3.46, "asymmetry": 0.0, "Vzz_axis": "at 67° to its shortest bond (to F)"}, "C3": {"Vzz_1e21_V_per_m2": -3.57, "asymmetry": 0.05, "Vzz_axis": "at 66° to its shortest bond (to F)"}, "Te": {"Vzz_1e21_V_per_m2": -122, "asymmetry": 0.35}, "F1": {"Vzz_1e21_V_per_m2": 27.7, "asymmetry": 0.01}, "F2": {"Vzz_1e21_V_per_m2": 27.5, "asymmetry": 0.02}, "F3": {"Vzz_1e21_V_per_m2": 27.7, "asymmetry": 0.01}, "F4": {"Vzz_1e21_V_per_m2": 27.5, "asymmetry": 0.04}, "F5": {"Vzz_1e21_V_per_m2": 27.6, "asymmetry": 0.04}, "F6": {"Vzz_1e21_V_per_m2": 27.7, "asymmetry": 0.04}}}, "structure": {"cell": {"a": 7.345, "b": 6.936, "c": 11.192, "beta": 106.37}, "sites": [["C", "4e", 0.178, 0.092, 0.0623], ["C", "4e", 0.2325, 0.2023, 0.5373], ["C", "4e", 0.3325, 0.5042, 0.6652], ["Te", "4e", 0.0949, 0.5886, 0.396], ["F", "4e", 0.1093, 0.1265, 0.4365], ["F", "4e", 0.2353, 0.0859, 0.6341], ["F", "4e", 0.2826, 0.6808, 0.6924], ["F", "4e", 0.3744, 0.099, 0.2708], ["F", "4e", 0.4055, 0.1931, 0.5194], ["F", "4e", 0.4944, 0.5245, 0.6317]], "relaxed_in": "r²SCAN+rVV10", "starting_structure": "a measured one from the Crystallography Open Database"}, "ground_state": {"method": "r²SCAN+rVV10", "program": "dft", "energy_above_hull_meV_per_atom": 325, "magnetic_order": "none"}, "notes_on_the_results": {"notes": ["By Löwdin's projections, C1's p orbital along the axis of Vzz holds 1.04 electrons, and the two across it 1.10 each on average; C2's p orbital along the axis of Vzz holds 0.91 electrons, and the two across it 0.67 each on average; C3's p orbital along the axis of Vzz holds 0.91 electrons, and the two across it 0.67 each on average. These counts move charge from anions to cations, so they compare only between sites with like neighbours, and to about 0.03 electron. In our tests such counts followed large changes of a gradient, but not always those of about 10%.", "The remaining notes are on the crystal's structure and ground state.", "Its volume ends 11% smaller than in the measured structure from which it began. The calculation leaves out thermal and zero-point expansion."]}, "run_times": {"this_property": ["r²SCAN+rVV10 single point with electric field gradients (40 atoms, 72 k-points): 23 s on 16 vCPUs (Intel Xeon).", "r²SCAN+rVV10 single point (40 atoms, 72 k-points): 46 s on 16 vCPUs (Intel Xeon).", "Together these used 18 vCPU-minutes."]}}